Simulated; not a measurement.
{"formula": "Y5Ni2Si", "space_group": "I4/mcm", "property": "plasma frequency and Fermi velocity", "method": {"name": "r²SCAN", "program": "The DFT code and BoltzTraP2 26.3.1", "known_error": "In our tests on 28 metals, its plasma frequencies missed the measured ones by 13% in the median and were mostly too high, most of all in the magnets Fe and FeSn, at 1.7 and 2.6 times the measured."}, "notes": ["BoltzTraP2 interpolated the bands from 2555 irreducible k-points. The sums over the Fermi surface are at 300 K, without spin–orbit coupling. The plasma frequency is Drude's, unscreened. All electrons are taken to have one mean free path λ, which isn't calculated. Correlations that make electrons heavier are left out."], "values": {"plasma_frequency_eV": 2.02, "rms_fermi_velocity_1e5_m_per_s": 2.04, "resistivity_times_mean_free_path_1e-16_ohm_m2": 26.9, "lowest_plasma_frequency_eV": 1.95, "highest_plasma_frequency_eV": 2.14, "resistivity_times_mean_free_path_along_best_axis_1e-16_ohm_m2": 25.7, "resistivity_times_mean_free_path_along_worst_axis_1e-16_ohm_m2": 27.6}, "structure": {"cell": {"a": 7.54, "c": 12.993}, "sites": [["Y", "4c", 0, 0, 0], ["Y", "16l", 0.1625, 0.6625, 0.1417], ["Ni", "8h", 0.375, 0.875, 0], ["Si", "4a", 0, 0, 0.25]], "relaxed_in": "r²SCAN", "starting_structure": "a calculated one from the Alexandria database"}, "ground_state": {"method": "r²SCAN", "program": "dft", "energy_above_hull_meV_per_atom": 40, "magnetic_order": "none"}, "notes_on_the_results": {"notes": ["The plasma frequency is 1.95 eV in the ab plane and 2.14 along c, with a root mean square of 2.02. On their own k-mesh, these sums have 0.86 states per eV and atom at the Fermi level.", "The resistivity times λ is 27.6 × 10⁻¹⁶ Ω m² in the ab plane and 25.7 along c, with a harmonic mean of 26.9."]}, "run_times": {"this_property": ["r²SCAN single point with band energies, 13 runs (16 atoms, 147 k-points): from 13 s (bands at 27 k-points) to 88 s (bands at 320 k-points) on 16 vCPUs, summing to 9.9 min.", "BoltzTraP2, band interpolation and Boltzmann transport, 6 runs (16 atoms): from 5 s (9 bands, 27 irreducible k-points) to 64 s (10 bands, 2,555 irreducible k-points) on 4 vCPUs (Intel Xeon), summing to 1.8 min.", "Together these used 2.8 vCPU-hours."]}}